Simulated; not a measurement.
{"formula": "YPtSb", "space_group": "F-43m", "property": "relaxed structure and ground state", "method": {"name": "HSEsol", "program": "dft", "in_general": "The crystal is relaxed with density functional theory in a plane-wave PAW code, using HSEsol, a hybrid of PBEsol with a quarter of exact exchange at short range, with spin. DFT starts from a learned potential's guess (PET-MAD or PET-OMat) where that lies near the starting structure, and from the starting structure too where the guess goes far. A few collinear magnetic orders are tried wherever a moment survives, and the relaxation keeps the starting symmetry unless such an order lowers it. All this is at 0 K, for perfectly ordered crystals, without zero-point energy, spin–orbit coupling, a Hubbard U or long-range dispersion forces. Here r²SCAN relaxes each crystal first and searches its magnetic orders. HSEsol then relaxes it again on a coarser k-mesh, and its energy is corrected to the usual mesh by the change that r²SCAN shows between the two. In HSE06, where we tested it, that leaves an error of about 2 meV per atom in an insulator, and up to 20 in a metal. Where both functionals give a crystal no moments and a gap of over 0.15 eV, and r²SCAN shows that the coarser mesh displaces its structure, that is corrected in the same way.", "caveats": ["HSEsol keeps HSE06's screening length, which HSE06's authors chose partly by its agreement with 13 solids' measured band gaps, and this crystal may have been among them."]}, "values": {"volume_Å3_per_atom": 22.98, "density_g_per_cm3": 9.77, "formation_energy_eV_per_atom": -1.449, "band_gap_eV": 0.89, "least_direct_gap_eV": 1.04, "magnetic_order": "none"}, "structure": {"cell": {"a": 6.509}, "sites": [["Y", "4a", 0, 0, 0], ["Pt", "4c", 0.25, 0.25, 0.25], ["Sb", "4b", 0.5, 0.5, 0.5]], "relaxed_in": "HSEsol", "starting_structure": "a measured one from the Crystallography Open Database", "before_relaxation": {"space_group": "F-43m", "cell": {"a": 6.516}, "sites": [["Y", "4a", 0, 0, 0], ["Pt", "4c", 0.25, 0.25, 0.25], ["Sb", "4b", 0.5, 0.5, 0.5]]}}, "measured": ["Measured at an unlisted temperature: a = 6.516 Å (Proc. Rare Earth Res. Conf., 11th 2, 642, 1974; COD 1537831). The relaxed volume is 0.3% smaller."], "notes_on_the_results": {"notes": ["Relaxed YPtSb: space group F-43m, 3 atoms in the primitive cell, 22.98 Å³ per atom, 9.77 g/cm³", "Neighbours: Y has 4 Pt at 2.82 Å and 6 Sb at 3.25 Å. Pt has 4 Sb at 2.82 Å and 4 Y at 2.82 Å. Sb has 4 Pt at 2.82 Å and 6 Y at 3.25 Å.", "Formation energy: −1.449 eV per atom, from hcp Y (space group P6_3/mmc, ferromagnetic in the lowest state that our search found in HSEsol, unlike the real metal), fcc Pt (space group Fm-3m, ferromagnetic in the lowest state that our search found in HSEsol, unlike the real metal) and rhombohedral Sb (space group R-3m).", "Magnetism: no moments. No lower state with moments came from a search in r²SCAN, or from a start with high spins in HSEsol.", "r²SCAN had relaxed the crystal to 23.79 Å³ per atom.", "Band gap (HSEsol): 0.89 eV, indirect, from Γ to X. The least direct gap is 1.04 eV, at Γ. On this structure r²SCAN's gap is 0.71 eV, and its least direct gap is 0.74 eV."]}, "run_times": {"this_calculation": ["r²SCAN single point, 4 runs (3 atoms): from 4 s (5×5×5 k-mesh, spin-polarised) to 7 s (5×5×5 k-mesh) on 4 vCPUs (Intel Xeon), summing to 19 s.", "r²SCAN relaxation (3 atoms, 7×7×7 k-mesh, 4 steps): 4 s on 4 vCPUs (Intel Xeon).", "HSEsol single point, 4 runs (3 atoms): from 5 s (6×6×6 k-mesh) to 21 s (5×5×5 k-mesh, spin-polarised) on 16 vCPUs, summing to 48 s.", "HSEsol relaxation (3 atoms, 5×5×5 k-mesh, 5 steps): 44 s on 16 vCPUs (AMD EPYC).", "r²SCAN single point with band energies, 2 runs (3 atoms, 7×7×7 k-mesh): 6 s (bands at 5 k-points) and 11 s (bands at 72 k-points) on 4 vCPUs (Intel Xeon).", "Together these used 27 vCPU-minutes."]}}